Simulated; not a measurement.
{"formula": "CrMnRhSi", "space_group": "F-43m", "property": "magnetocrystalline anisotropy and orbital moments", "method": {"name": "r²SCAN with spin–orbit coupling, by second variation with a local stand-in for r²SCAN's exchange–correlation kernel in the spins' response", "program": "dft", "known_error": "We haven't tested its orbital moments against measurements."}, "notes": ["Orbital moments are means over a site's atoms, within atomic spheres, in second variation, and positive where parallel to the atom's spin.", "The finest k-mesh has 729 points, with 42 empty bands and a smearing of 0.1 eV.", "The remaining notes are on the crystal's structure and ground state.", "r²SCAN puts the magnetic metals Cr, Fe and Co too low in energy beside many of their compounds, so one that has been made can seem unstable, most of all where that element is among its competing phases.", "r²SCAN can give a metal moments that are too large, or that the real one lacks, and can choose the wrong order."], "structure": {"cell": {"a": 5.887}, "sites": [["Cr", "4a", 0, 0, 0], ["Mn", "4c", 0.25, 0.25, 0.25], ["Rh", "4b", 0.5, 0.5, 0.5], ["Si", "4d", 0.75, 0.75, 0.75]], "relaxed_in": "r²SCAN", "starting_structure": "a calculated one from the Open Quantum Materials Database"}, "values": {"anisotropy_constant_MJ_per_m3": null, "spin_magnetisation_T": 0.46, "orbital_moments_μB": {"spins along a": {"Cr": 0.008, "Mn": 0.012, "Rh": 0.011}}}, "ground_state": {"method": "r²SCAN", "program": "dft", "energy_above_hull_meV_per_atom": 62, "magnetic_order": "ferrimagnetic"}, "notes_on_the_results": {"notes": ["In the calculated order, spins are opposed in all of the Cr–Mn pairs at 2.55 Å. The real crystal's pattern can be another.", "Spin–orbit coupling is added to the collinear state by second variation. In r²SCAN the spin moments within atomic spheres are Cr −2.03, Mn 3.58, Rh 0.41, Si 0.07 μB.", "The crystal and its order are cubic, so to second order in the coupling no direction is favoured. The fourth-order constant that is left isn't calculated. In a metal it is usually some hundredths of a MJ/m³, but can be much more where an atom has a large orbital moment."]}, "run_times": {"this_property": ["r²SCAN single point with force-theorem magnetic anisotropy (4 atoms, 9×9×9 k-mesh, spin-polarised): 19 s on 4 vCPUs (AMD EPYC)."]}}